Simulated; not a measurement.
{"formula": "Sr3Sc2O6", "space_group": "I4/mmm", "property": "point defect", "of": {"defect": "Tm on Sr's site", "site": ["Sr", "2a", 0, 0, 0]}, "method": {"name": "r²SCAN supercell at one k-point, searched from several starting structures in PBEsol, corrected for its size, and set against HSE06's band edges, with the 4f electrons of Tm held in the core, as many as Tm³⁺ has", "program": "VASP 6.6.1, with our DFT code for the band edges and the permittivity, and pydefect 0.10.1 for the correction", "known_error": "This sort of defect wasn't checked systematically, but donors' levels deeper than 0.1 eV were 0.4 eV from measured ones on average, and anion vacancies' 0.6 eV; any level at which the 4f shell of Tm gains or loses an electron is missing, and so is any charge that needs one; formation energies were 0.5 eV off for Schottky and Frenkel pairs, nearly all in halides, and a like calculation of neutral oxygen vacancies was 0.8 eV off."}, "notes": ["The remaining notes are on the crystal's structure and ground state.", "The gap in r²SCAN is typically 20 to 30% too narrow, by our tests."], "caution": "Some of these results are doubtful; see the notes after them.", "values": {"host_band_gap_eV": 4.04, "stable_charges": [1, 0], "transition_levels": [{"charges": "+1/0", "above_valence_band_eV": 4.01, "below_conduction_band_eV": 0.03, "kind": "shallow donor"}], "formation_energy_with_fermi_level_at_valence_band_top_eV": {"+1": -3.16, "0": 0.85}, "formation_energy_with_fermi_level_in_mid_gap_eV": -1.14, "growth_for_these_energies": {"favours_the_defect": "most", "chemical_potentials_from_elements_at_0_K_eV": {"Tm": -1.18, "Sr": 0.0}, "in_equilibrium_with": ["the phases into which the crystal would decompose, in its place", "elemental Sr", "solid SrO from the Materials Project", "solid SrTm₂O₄ from the Materials Project"]}}, "structure": {"cell": {"a": 4.056, "c": 20.066}, "sites": [["Sr", "2a", 0, 0, 0], ["Sr", "4e", 0, 0, 0.1811], ["Sc", "4e", 0, 0, 0.3986], ["O", "4e", 0, 0, 0.3013], ["O", "8g", 0, 0.5, 0.0826]], "relaxed_in": "r²SCAN", "starting_structure": "a calculated one, made by putting other elements into a structure from the Materials Project or the Crystallography Open Database and relaxing it with the learned potential PET-OMat"}, "ground_state": {"method": "r²SCAN", "program": "our DFT code", "energy_above_hull_meV_per_atom": 35, "magnetic_order": "none"}, "notes_on_the_results": {"notes": ["Charges from +1 to −1 were calculated, in a supercell of 99 atoms whose images lie 12.2 Å apart. There, at one mean-value k-point, away from Γ, VASP relaxed ten defect structures with PBEsol, and then, with r²SCAN, the best at each charge that the defect held. A relaxation stops, often at its first step in the second functional, once it is predicted to gain under 4 meV more in the first or 8 meV in the second, and that gain is counted. One that runs out of steps may have up to 50 meV left. The size correction (after Kumagai and Oba) uses a static permittivity of 14 to 30 by axis. Of two sites it is on the one that is lowest at a charge of +1, by 0.18 eV in PBEsol. Its other charges were started only there, and on another site its levels may differ.", "Aligned by the mean electrostatic potential, HSE06's valence-band top lies 0.74 eV below r²SCAN's, and its conduction-band bottom 0.31 eV above r²SCAN's, whose gap is 3.00 eV with the supercell's settings. Unless it is said below, a deep level stays put while those edges move, so its depth changes by that edge's shift.", "The level (+1/0) is shallow: no deeper state of its electron was found by a search that began in PBEsol, and a hydrogen-like model with a calculated band mass of 1.3 free-electron masses binds it by roughly 0.033 eV.", "At a charge of +1, it has 8 O at 2.39 to 2.43 Å, where Sr had 8 O at 2.62 Å.", "These energies put the crystal 35 meV per atom above its competing phases of other formulas, so it is taken as level with them, which narrows the chemical potentials' range or fixes them.", "The 4f electrons of Tm are held in the core, so any band edge, level or trapping that they would bring is left out. At a charge of −1 the extra electrons spread widely from each of the search's usual starting structures that settled in PBEsol, whose conduction band lies too low. So three distorted starting structures were relaxed again at a k-point where that band lies 0.34 eV higher. None gave a settled structure with those electrons localised in the gap. A DX centre isn't ruled out.", "O₂ is taken as no richer than at 1000 K and 1 bar, and all else is at 0 K. With the Fermi level less than 3.16 eV above the valence-band top its energy is below zero, so it would form until it had pushed the Fermi level back.", "By this method, one electron traps itself in the perfect crystal by perhaps 0.25 eV, which is more than a shallow level here binds it. So it may trap itself beside the defect too, and that level be deeper. Only the nearest neighbours are listed, so longer bonds may be left out. HSE06 often makes so wide a gap too narrow, by a few tenths of an eV or, in the widest, by over 2 eV, so levels may lie further from one edge or both than is given, and one just inside the true gap may be missed. The edges' error also passes into the formation energies of charged states, and of those with a shallow or localised carrier."]}, "run_times": {"this_property": ["Our DFT code, r²SCAN single point (11 atoms, 64 k-points): 7 s on 4 vCPUs (AMD EPYC).", "Our DFT code, HSE06 single point with band energies (11 atoms, 49 k-points, bands at 2 k-points): 30 s on 16 vCPUs (AMD EPYC).", "Our DFT code, r²SCAN single point with band energies (11 atoms, 147 k-points, bands at 4 k-points): 10 s on 4 vCPUs (AMD EPYC).", "Our DFT code, r²SCAN DFPT Γ-point phonons, permittivity and Born charges with their ground state (11 atoms, 64 k-points, further k-points of its own for the field's response): 15 s on 16 vCPUs (AMD EPYC).", "pydefect, finite-size charge corrections, 10 runs: 2 to 4 s each on 4 vCPUs, summing to 26 s.", "Its runs, timed or not, include those on the perfect crystal, and any on an element, but not those behind its hull of competing phases."]}}